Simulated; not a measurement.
{"formula": "Ag2In8Sn3", "space_group": "C2/m", "property": "electric field gradients and quadrupole couplings", "method": {"name": "r²SCAN", "program": "dft", "known_error": "In our tests on 74 crystals, 83 quadrupole couplings of various elements lay typically 10% from the measured ones, and within 25% four times in five, though small ones can be far off."}, "notes": ["The gradients are for atoms at rest. Vzz is the tensor's principal value of largest size. A coupling is the size of eQVzz/h, for the isotope's tabulated quadrupole moment Q (Stone, IAEA, INDC(NDS)-0833, 2021). A site's number counts its element's sites in the structure's order.", "Spin–orbit coupling is left out, which can move the gradients at and beside In and Sn. In our tests it moved some heavy elements' by next to nothing, and Bi's in Bi₂Se₃ by over half.", "The remaining notes are on the crystal's structure and ground state.", "r²SCAN puts grey tin, the reference for Sn, about 0.1 eV per atom too far below white tin, the metal (against the real difference in Mehl et al., arXiv:2010.07168). So a metal's formation energy can be about 0.1 eV too high for each Sn atom, as our fit to measured intermetallics also finds, with a wide scatter. That changes its energy above the hull only where elemental Sn is a competing phase."], "caution": "Some of these results are doubtful; see the notes after them.", "values": {"sites": {"Ag": {"Vzz_1e21_V_per_m2": -0.85, "asymmetry": 0.52}, "In1": {"Vzz_1e21_V_per_m2": -9.67, "asymmetry": 0.83, "Vzz_axis": "at 15° to its shortest bond (to Ag)", "isotope": "115In", "quadrupole_coupling_size_MHz": 181, "highest_NQR_line_MHz": 28.4}, "In2": {"Vzz_1e21_V_per_m2": 3.11, "asymmetry": 0.38, "Vzz_axis": "along a", "isotope": "115In", "quadrupole_coupling_size_MHz": 58.1, "highest_NQR_line_MHz": 9.57}, "In3": {"Vzz_1e21_V_per_m2": -3.71, "asymmetry": 0.38, "Vzz_axis": "towards a neighbouring Ag", "isotope": "115In", "quadrupole_coupling_size_MHz": 69.3, "highest_NQR_line_MHz": 11.4}, "Sn1": {"Vzz_1e21_V_per_m2": -2.5, "asymmetry": 0.76}, "Sn2": {"Vzz_1e21_V_per_m2": 5.77, "asymmetry": 0.52}}}, "structure": {"cell": {"a": 15.719, "b": 8.789, "c": 5.293, "beta": 108.32}, "sites": [["Ag", "4i", 0.2206, 0, 0.1298], ["In", "4i", 0.1577, 0, 0.5641], ["In", "4i", 0.3856, 0, 0.5501], ["In", "8j", 0.1504, 0.3014, 0.0225], ["Sn", "2a", 0, 0, 0], ["Sn", "4h", 0, 0.2299, 0.5]], "relaxed_in": "r²SCAN", "starting_structure": "a calculated one from the Alexandria database"}, "ground_state": {"method": "r²SCAN", "program": "dft", "energy_above_hull_meV_per_atom": 92, "magnetic_order": "none"}, "notes_on_the_results": {"notes": ["By Löwdin's projections, In1's p orbital along the axis of Vzz holds 0.71 electrons, and the two across it 0.53 each on average; In2's p orbital along the axis of Vzz holds 0.59 electrons, and the two across it 0.64 each on average; In3's p orbital along the axis of Vzz holds 0.63 electrons, and the two across it 0.57 each on average. These counts move charge from anions to cations, so they compare only between sites with like neighbours, and to about 0.03 electron. In our tests an imbalance of under 0.2 electron followed the gradient poorly.", "At Ag, Sn1 and Sn2, a coarser mesh of k-points may change the gradient by up to a quarter, or by 0.04 × 10²¹ V/m² where it is small.", "Where the asymmetry is near 1, Vzz's sign and axis say little."]}, "run_times": {"this_property": ["r²SCAN single point with electric field gradients, 2 runs (13 atoms): 28 s (288 k-points) and 36 s (540 k-points) on 16 vCPUs (Intel Xeon).", "r²SCAN single point (13 atoms, 288 k-points): 44 s on 16 vCPUs (Intel Xeon).", "Together these used 29 vCPU-minutes."]}}